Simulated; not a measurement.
{"formula": "PdAu2Bi4", "space_group": "R-3m", "property": "orbital make-up of the electronic states", "method": {"name": "r²SCAN+rVV10, with Löwdin's projections of the states", "program": "our DFT code", "known_error": "In our tests on 61 crystals, our DFT code and VASP agreed within 0.05 eV on a centre and 1 point on a share nine times in ten, but another choice of orbitals often changes a share by 10 to 60% of itself, and typically moves a centre by 0.1 eV, or by 0.3 for an early metal's d and 0.7 for a metal's p."}, "notes": ["Our DFT code projects the states on free atoms' orbitals, made orthogonal by Löwdin's method, and our own script averages over energy, so counts and shares are approximate.", "A shell's centre is the mean energy of the middle 80% of its filled states, over all its element's atoms, and its marks are the means around their 10% and 90% points. Its count includes its share of the bonds, so a formally empty shell has one too.", "Energies are from the Fermi level, and states are counted down to −12 eV, or −17 for Bi 6s and Bi 6p. A shell may have gaps between its marks, so its centre is a mean and needn't be a level. Weight in a distant band can pull a mark far out, and the centre too.", "Densities of states are of both spins, and are converged to about 5%, except beside narrow peaks and in dips. Those at the Fermi level are averaged over about 0.1 eV, so beside a steep edge they take in its tail.", "The rest of the states lies in shells that aren't named, such as most elements' outer s, or in no orbital, as between the atoms. Most metals' empty p shells aren't projected on, so their neighbours' counts and shares take in part of that weight.", "These states are calculated without spin–orbit coupling, which would split Au 5d and Bi 6p."], "structure": {"cell": {"a": 4.615, "c": 29.21}, "sites": [["Pd", "3a", 0, 0, 0], ["Au", "6c", 0, 0, 0.0945], ["Bi", "6c", 0, 0, 0.2019], ["Bi", "6c", 0, 0, 0.3748]], "relaxed_in": "r²SCAN+rVV10", "starting_structure": "a calculated one from the Alexandria database"}, "values": {"filled_shells": {"Pd 4d": {"electrons_per_atom": 9.4, "centre_eV": -2.94, "lower_mark_eV": -4.8, "upper_mark_eV": -1.6}, "Au 5d": {"electrons_per_atom": 9.6, "centre_eV": -4.99, "lower_mark_eV": -5.8, "upper_mark_eV": -3.4}, "Bi 6s": {"electrons_per_atom": 1.9, "centre_eV": -10.98, "lower_mark_eV": -12.6, "upper_mark_eV": -4.4}, "Bi 6p": {"electrons_per_atom": 3.2, "centre_eV": -3.25, "lower_mark_eV": -6.5, "upper_mark_eV": -0.6}}, "states_at_the_fermi_level_per_eV_per_atom": 0.44, "mean_states_per_eV_per_atom_in_ranges_from_the_fermi_level": {"−1.5 to 0 eV": 0.49, "−0.3 to 0 eV": 0.41, "0 to 0.3 eV": 0.44, "0 to 1.5 eV": 0.41}, "shares_at_the_fermi_level_percent": {"Bi 6p": 69, "Pd 4d": 9, "Au 5d": 7, "Bi 6s": 5, "the rest": 10}, "states_at_the_fermi_level_per_eV_per_atom_of_its_element": {"Pd 4d": 0.27, "Au 5d": 0.11, "Bi 6s": 0.039, "Bi 6p": 0.53}}, "ground_state": {"method": "r²SCAN+rVV10", "program": "our DFT code", "energy_above_hull_meV_per_atom": 51, "magnetic_order": "none"}, "notes_on_the_results": {"notes": ["Within 1.5 eV of the Fermi level the density of states, per eV and atom and averaged over about 0.1 eV, is highest (0.54) at the lower end of that range. Within 1.5 eV of the Fermi level it is lowest (0.37) at +1.15 eV.", "The remaining notes are on the crystal's structure and ground state.", "Another structure of this formula, one from Alexandria in space group C2/m, lies 37 meV per atom below the crystal."]}, "run_times": {"this_property": ["Our DFT code, r²SCAN+rVV10 single point with density of states (7 atoms, 9×9×9 k-mesh, 17×17×17 k-mesh for the density of states): 51 s on 16 vCPUs (Intel Xeon)."]}}